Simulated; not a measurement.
{"formula": "MgHfCoPt", "space_group": "F-43m", "property": "orbital make-up of the electronic states", "method": {"name": "r²SCAN, with Löwdin's projections of the states", "program": "our DFT code", "known_error": "In our tests on 61 crystals, our DFT code and VASP agreed within 0.05 eV on a centre and 1 point on a share nine times in ten, but another choice of orbitals often changes a share by 10 to 60% of itself, and typically moves a centre by 0.1 eV, or by 0.3 for an early metal's d and 0.7 for a metal's p."}, "notes": ["Our DFT code projects the states on free atoms' orbitals, made orthogonal by Löwdin's method, and our own script averages over energy, so counts and shares are approximate.", "A shell's centre is the mean energy of the middle 80% of its filled states, over all its element's atoms, and its marks are the means around their 10% and 90% points. Its count includes its share of the bonds, so a formally empty shell has one too.", "Energies are from the Fermi level, and states are counted down to −12 eV, or −17 for Hf 5d. A shell may have gaps between its marks, so its centre is a mean and needn't be a level. Weight in a distant band can pull a mark far out, and the centre too.", "Densities of states are of both spins, and are converged to about 5%, except beside narrow peaks and in dips. Those at the Fermi level are averaged over about 0.1 eV, so beside a steep edge they take in its tail.", "The rest of the states lies in shells that aren't named, such as most elements' outer s, or in no orbital, as between the atoms. Most metals' empty p shells aren't projected on, so their neighbours' counts and shares take in part of that weight.", "These states are calculated without spin–orbit coupling, which would split Hf 5d and Pt 5d.", "The remaining notes are on the crystal's structure and ground state.", "r²SCAN puts the magnetic metals Cr, Fe and Co too low in energy beside many of their compounds, so one that has been made can seem unstable, most of all where that element is among its competing phases.", "r²SCAN can give a metal moments that are too large, or that the real one lacks, and can choose the wrong order."], "values": {"filled_shells": {"Hf 5d": {"electrons_per_atom": 3.3, "centre_eV": -2.75, "lower_mark_eV": -5.2, "upper_mark_eV": -0.5}, "Co 3d": {"electrons_per_atom": 7.9, "centre_eV": -2.03, "lower_mark_eV": -3.6, "upper_mark_eV": -1.0}, "Pt 5d": {"electrons_per_atom": 9.0, "centre_eV": -4.14, "lower_mark_eV": -5.1, "upper_mark_eV": -2.6}}, "states_at_the_fermi_level_per_eV_per_atom": 0.31, "mean_states_per_eV_per_atom_in_ranges_from_the_fermi_level": {"−1.5 to 0 eV": 0.84, "−0.3 to 0 eV": 0.35, "0 to 0.3 eV": 0.28, "0 to 1.5 eV": 0.42}, "shares_at_the_fermi_level_percent": {"Hf 5d": 39, "Co 3d": 14, "Pt 5d": 11, "the rest": 35}, "states_at_the_fermi_level_per_eV_per_atom_of_its_element": {"Hf 5d": 0.48, "Co 3d": 0.18, "Pt 5d": 0.13}}, "structure": {"cell": {"a": 6.345}, "sites": [["Mg", "4a", 0, 0, 0], ["Hf", "4b", 0.5, 0.5, 0.5], ["Co", "4c", 0.25, 0.25, 0.25], ["Pt", "4d", 0.75, 0.75, 0.75]], "relaxed_in": "r²SCAN", "starting_structure": "a calculated one from the Alexandria database"}, "ground_state": {"method": "r²SCAN", "program": "our DFT code", "energy_above_hull_meV_per_atom": 15, "magnetic_order": "antiferromagnetic"}, "notes_on_the_results": {"notes": ["Within 1.5 eV of the Fermi level the density of states, per eV and atom and averaged over about 0.1 eV, is highest (2.03) at −1.45 eV. It stays above half of that from −1.63 to −1.23 eV, which reaches beyond those 1.5 eV. Within 1.5 eV of the Fermi level it is lowest (0.27) at +0.30 eV."]}, "run_times": {"this_property": ["Our DFT code, r²SCAN single point with density of states (8 atoms, 384 k-points, 2,475-point k-mesh for the density of states, spin-polarised): 39 s on 16 vCPUs (AMD EPYC)."]}}